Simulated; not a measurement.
{"formula": "LaSe", "space_group": "Fm-3m", "property": "relaxed structure and ground state", "method": {"name": "r²SCAN", "program": "ABINIT 10.8.3", "in_general": "The crystal is relaxed with density functional theory in ABINIT, a plane-wave PAW code, using r²SCAN, a meta-GGA functional, with spin. DFT starts from a learned potential's guess (PET-MAD or PET-OMat) where that lies near the starting structure, and from the starting structure too where the guess goes far. A few collinear magnetic orders are tried wherever a moment survives, and the relaxation keeps the starting symmetry unless such an order lowers it. All this is at 0 K, for perfectly ordered crystals, without zero-point energy, spin–orbit coupling, a Hubbard U or long-range dispersion forces. ABINIT's PAW files are the JTH set, which was made with PBE."}, "values": {"volume_Å3_per_atom": 28.5, "density_g_per_cm3": 6.35, "formation_energy_eV_per_atom": -2.246, "band_gap_eV": 0.0, "magnetic_order": "none"}, "structure": {"cell": {"a": 6.109}, "sites": [["La", "4a", 0, 0, 0], ["Se", "4b", 0.5, 0.5, 0.5]], "relaxed_in": "r²SCAN", "starting_structure": "a measured one from the Crystallography Open Database", "before_relaxation": {"space_group": "Fm-3m", "cell": {"a": 6.044}, "sites": [["La", "4a", 0, 0, 0], ["Se", "4b", 0.5, 0.5, 0.5]]}}, "measured": ["Measured at an unlisted temperature: a = 6.044 Å (Inorganic Materials (USSR) 5, 217, 1969; COD 1539378). The relaxed volume is 3.3% larger."], "notes_on_the_results": {"notes": ["Relaxed LaSe: space group Fm-3m, 2 atoms in the primitive cell, 28.50 Å³ per atom, 6.35 g/cm³", "Neighbours: La has 6 Se at 3.05 Å [LaSe₆ octahedron]. Se has 6 La at 3.05 Å.", "Formation energy: −2.246 eV per atom, from double hcp La (space group P6_3/mmc) and trigonal Se (space group P3_121).", "Magnetism: no moments. No lower state came from starting with parallel spins. The first, coarse run had moments, which died in the relaxation.", "Band gap (r²SCAN): none, so it is a metal. The density of states at the Fermi level, averaged over about 0.1 eV, is 0.61 per eV per atom."]}, "run_times": {"this_calculation": ["ABINIT, r²SCAN single point, 3 runs (2 atoms, light settings): from 25 s (9×9×9 k-mesh) to 56 s (9×9×9 k-mesh, spin-polarised) on 16 vCPUs, summing to 2.2 min.", "The learned potential PET-OMat, finite-difference Hessian to precondition DFT's relaxation, 3 runs (2 atoms): 9 to 11 s each on 4 vCPUs (AMD EPYC), summing to 29 s.", "ABINIT, r²SCAN relaxation, 3 runs (2 atoms, 3 steps): from 87 s (12×12×12 k-mesh) to 3.1 min (1,024 k-points, spin-polarised) on 16 vCPUs, summing to 7.5 min.", "ABINIT, r²SCAN single point with band energies (2 atoms, 9×9×9 k-mesh, bands at 72 k-points): 58 s on 16 vCPUs (AMD EPYC).", "Together these used 2.9 vCPU-hours."]}}